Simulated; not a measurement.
{"film": "amorphous In–Ga oxide (In:Ga = 2:1)", "defect": "one H in an oxygen vacancy", "method": "Plane-wave PAW DFT in VASP 6.6.1, with the potentials In_d, Ga_d_GW, Zn, O and H, at 450 eV, in a periodic amorphous cell of about 72 metal atoms, made self-consistent at the one k-point (¼, ¼, ¼). Each run begins with a rough one in PBEsol, which in a charged cell gives a BRMIX warning, as it starts from neutral atoms. Every run is a single point at a structure that r²SCAN relaxed in our DFT code, in a cell that a learned potential had quenched. A defect's structure is a minimum from a search about one site. It needn't be the lowest there, nor its charge the stable one. The cell has one defect for about 100 O, and a uniform background cancels any charge. Its O are matched to the perfect film's by the least movement, which also names any vacant site, and a distance from the defect is from the nearest of that site and its H. r²SCAN and LAK are meta-GGAs, and HSE06 is a screened hybrid. A quadrupole coupling, as NMR sees it, is C_Q = eQV_zz/h, where V_zz is the largest principal value in size of the electric field gradient at the nucleus, with the atoms at rest and no spin. η is that tensor's asymmetry, from 0 to 1, and near 1 the sign of C_Q means little. Q is 2.85783 for ²H, −25.58 for ¹⁷O, 772 for ¹¹⁵In, 107 for ⁷¹Ga and 122 for ⁶⁷Zn, in mb (Pyykkö, Mol. Phys. 116, 1328, 2018), the last good to 8%. The cores are frozen, so their polarisation is left out. The atoms described are any H, any hydroxyl's O, the nearest metal to any H on metal and, where electrons are trapped, the nearby metal or pair of metals whose spheres gain most s electrons in r²SCAN. Beside an H, those must also match the metals that hold the electrons in our DFT code. If that leaves no O or no metal, the most changed one is added, which is that within 4 Å whose 1s level the defect moves most, up or down. In, Ga and Zn count as bonded to O within 2.65, 2.35 and 2.5 Å, and to H within 2.45, 2.2 and 2.25, and H to O within 1.3.", "film's_making": "The film is modelled by 8 cubic, periodic and stoichiometric cells of 180 atoms, with no surface and no hydrogen of their own. A learned potential cooled each from a melt, at 10 K/ps from 1,900 to 700 K, at no pressure. r²SCAN relaxed the cells to zero pressure, though a cube keeps a shear stress of about 1 GPa, and aged them: it put a vacancy (neutral, and +2) or a proton at each O, or a hydride beside each metal atom, relaxed, undid that and relaxed again, and kept any form that was over 0.04 eV lower with no O–O or metal–metal bond. A wider search can still find lower ones. A sputtered or ALD film isn't made so, and its structure may differ.", "known_errors": "Against PySCF's r²SCAN with all electrons in 11 small molecules, the gradients at In, Ga and Zn were on average 10 to 12% too small with the usual potentials, and 2 to 4% with semicore ones, which free the next s and p shells. With either they were about 4% too small at O, and 3% too large at H. In four cells of amorphous InGaZnO₄, semicore potentials raised In's by 10%, Ga's by 9% and Zn's by 4%. No value here is corrected for that. In five defects' cells with the usual potentials, a cutoff of 600 eV or four k-points moved an element's in r²SCAN by under 1% on average. No larger cell was tried, and no second code has repeated a film.", "lab_check": "Against seven measured couplings of Zn, Ga and O in crystalline oxides and hydroxides, r²SCAN's median miss was 20%, which misses our bar of 15%, LAK's 20% and HSE06's 18%. r²SCAN's were 20 to 26% too small at three Ga, 43% at the one Zn, and up to 17% too large at three O. With semicore potentials, which we tried afterwards, its median miss was 18%. We found none at In or H, or in a film.", "series": "Quadrupole couplings: single H atoms in oxygen vacancies in amorphous In–Ga oxide (In:Ga = 2:1)", "cell": {"name": "cell 7, site 137", "atoms_with_no_defect": "In48 Ga24 O108", "side_Å": 13.21, "film's_density_g/cm³": 6.44}, "charge": "−1", "hydrogen_is": "H on metal", "metals_about_the_vacant_site_in_the_perfect_film": "In4", "atoms_within_4_Å_of_the_defect_or_described_below,_by_their_numbers_in_this_cell,_xyz_in_Å": "the vacant site: 0.28 -0.27 0.19; H 179: 0.00 0.00 0.00; In 11: -0.87 0.97 1.28; In 24: 1.03 -1.56 -1.47; O 123: 2.11 0.02 1.51; In 27: 1.98 1.44 -0.10; In 16: 1.09 -1.92 2.00; O 136: -2.19 -0.02 -1.46; O 93: 1.01 -2.87 0.11; O 139: 0.54 2.62 0.98; O 156: -1.78 -2.35 0.49; O 149: 2.83 -0.27 -1.30; O 126: 1.61 1.92 -2.07; O 111: -2.15 -0.41 2.42; Ga 51: -2.51 -1.79 -1.10; O 100: 0.55 -0.57 -3.21; O 74: -0.98 -2.60 -1.94; In 20: -1.16 0.52 -3.18; O 81: -0.21 1.29 3.28; O 151: -2.84 1.82 1.10; O 178: -0.46 -2.85 2.97; In 37: -0.72 -4.07 -0.10; Ga 68: 3.84 -0.77 1.89; O 119: 3.07 -2.48 2.00; O 77: -0.96 2.55 -2.92; In 19: -0.88 3.97 -0.01", "about_this_form": ["A wider search in r²SCAN has since found a lower form at this site and charge.", "In r²SCAN this form's highest filled level lies over the conduction edge or within 0.3 eV of it, so in a larger cell the band may take its electrons.", "Its H is bonded as at charge +1, and metals nearby trap the two further electrons. Except in Ga-rich films with no In, such forms nearly always lie over their site's form at +1 in HSE06, even with the Fermi level at the conduction edge.", "The film doesn't go back once this defect is undone, so its changes include a lasting rearrangement."], "nuclei": [{"nucleus": "²H of atom 179", "is": "an H on metal", "neighbours_(and_how_many_O_each_metal_has)": "In at 1.83 Å (4 O), In at 2.37 Å (5 O); nearest O at 2.59 and 2.63 Å", "C_Q_MHz": {"r²SCAN": 0.051, "LAK": 0.053, "HSE06": 0.053}, "η": {"r²SCAN": 0.17, "LAK": 0.17, "HSE06": 0.17}}, {"nucleus": "¹⁷O of atom 139", "is": "the most changed O within 4 Å", "neighbours_(and_how_many_O_each_metal_has)": "Ga at 1.99 Å (5 O), In at 2.15 Å (5 O), In at 2.19 Å (4 O), In at 2.19 Å (3 O)", "from_the_defect_Å": 2.84, "in_the_perfect_film": "Ga at 1.95 Å (5 O), In at 2.09 Å (5 O), In at 2.13 Å (6 O)", "moved_from_there_Å": 0.18, "in_the_perfect_film_in_r²SCAN": {"C_Q_MHz": 4.64, "η": 0.65}, "C_Q_MHz": {"r²SCAN": -2.47, "LAK": -2.44, "HSE06": -2.62}, "η": {"r²SCAN": 0.82, "LAK": 0.77, "HSE06": 0.83}}, {"nucleus": "¹¹⁵In of atom 11", "is": "the nearest metal to an H on metal", "neighbours": "O at 2.13, 2.16, 2.19 and 2.20 Å; H at 1.83 Å; nearest metal Ga at 3.04 Å", "from_the_defect_Å": 1.82, "in_the_perfect_film": "O at 2.09, 2.12, 2.13, 2.18 and 2.21 Å; nearest metal Ga at 3.02 Å", "moved_from_there_Å": 0.18, "in_the_perfect_film_in_r²SCAN": {"C_Q_MHz": -205, "η": 0.98}, "C_Q_MHz": {"r²SCAN": -183, "LAK": -181, "HSE06": -189}, "η": {"r²SCAN": 0.87, "LAK": 0.87, "HSE06": 0.88}}, {"nucleus": "¹¹⁵In of atom 19", "is": "a metal with a share of the trapped electrons", "neighbours": "O at 2.13, 2.19 and 2.40 Å; nearest metal In at 3.12 Å", "from_the_defect_Å": 4.07, "in_the_perfect_film": "O at 2.13, 2.17, 2.18, 2.23, 2.27 and 2.32 Å; nearest metal Ga at 3.00 Å", "moved_from_there_Å": 3.32, "s_electrons_gained_in_r²SCAN": 0.35, "in_the_perfect_film_in_r²SCAN": {"C_Q_MHz": -187, "η": 0.37}, "C_Q_MHz": {"r²SCAN": 260, "LAK": 266, "HSE06": 272}, "η": {"r²SCAN": 0.69, "LAK": 0.81, "HSE06": 0.75}}], "other_atoms_within_4_Å": {"columns": "the atom (and its neighbours), its distance from the defect in Å, C_Q in MHz in the perfect film in r²SCAN, the same here in r²SCAN, LAK and HSE06, and η here in r²SCAN", "rows": ["In 24 (5 O and 1 H, was 6 O) 2.23 -226 -326 -326 -346 0.47", "O 123 (In3Ga) 2.27 2.38 2.58 2.46 2.64 0.40", "In 27 (5 O, was 6 O) 2.43 143 112 110 117 0.79", "In 16 (5 O, was 6 O) 2.58 92 335 331 350 0.50", "O 136 (In2Ga) 2.63 4.26 4.59 4.30 4.75 0.65", "O 93 (In3, was In4) 2.70 2.82 4.23 4.02 4.37 0.45", "O 156 (In2Ga) 2.94 4.80 4.20 3.91 4.39 0.46", "O 149 (In3Ga) 2.95 3.48 3.42 3.24 3.56 0.58", "O 126 (In2Ga, was In3Ga) 3.26 3.35 5.02 4.62 5.29 0.40", "O 111 (In2Ga2) 3.26 1.93 -2.13 -2.10 -2.13 0.79", "Ga 51 (4 O) 3.27 22.5 22.1 22.3 22.9 0.66", "O 100 (In3) 3.30 3.66 5.51 5.14 5.73 0.29", "O 74 (In2Ga2) 3.38 3.58 -3.02 -2.82 -3.10 0.93", "In 20 (4 O) 3.43 -151 -121 -121 -128 0.74", "O 81 (In2Ga) 3.49 -3.39 3.42 3.18 3.63 0.69", "O 151 (In3Ga) 3.55 1.97 2.42 2.25 2.52 0.85", "O 178 (In3) 3.86 4.38 4.09 3.85 4.28 0.53", "In 37 (6 O) 3.94 238 -207 -206 -218 0.74", "Ga 68 (4 O) 3.97 -20.1 -26.5 -26.6 -27.6 0.63", "O 119 (In2Ga) 3.99 5.21 5.33 4.99 5.56 0.63", "O 77 (In2Ga) 3.99 5.39 5.54 5.22 5.86 0.28"]}, "run_times": ["r²SCAN ground state, with core levels and field gradients, in VASP, 2 runs (180 atoms): 745 to 813 s each on 16 vCPUs (AMD EPYC, Intel Xeon).", "LAK ground state, with core levels and field gradients, in VASP (180 atoms): 1,083 s on 16 vCPUs (AMD EPYC).", "HSE06 ground state, with core levels and field gradients, in VASP (180 atoms): 3,164 s on 16 vCPUs (Intel Xeon)."]}